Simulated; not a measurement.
{"formula": "NaMgSb", "space_group": "P4/nmm", "property": "Mössbauer parameters", "of": {"nucleus": "121Sb"}, "method": {"name": "r²SCAN+rVV10", "program": "dft", "known_error": "In our tests its isomer shifts missed 16 measured ones by 0.5 mm/s on average, and its quadrupole couplings missed 83 measured ones of various elements, three of them Sb's, by 10% in the median."}, "notes": ["The parameters are for atoms at rest. Velocities are for the γ ray of 37.13 keV. The coupling is eQVzz, for the ground level's tabulated quadrupole moment Q of −543 mb (Stone, IAEA, INDC(NDS)-0833, 2021).", "The isomer shift is against InSb, from the density at the nucleus by a straight line that is fitted to the measured shifts of 16 sites. In our tests that line put InSb itself at +0.47 mm/s, and not at zero. How well it ranks similar crystals hasn't been tested.", "Spin–orbit coupling is left out, which can move the gradients at and beside Sb. In our tests it moved some heavy elements' by next to nothing, and Bi's in Bi₂Se₃ by over half.", "The remaining notes are on the crystal's structure and ground state.", "The gap in r²SCAN+rVV10 is typically 20 to 30% too narrow, by our tests.", "With spin–orbit coupling a gap in r²SCAN+rVV10 is usually too narrow, so it needn't be nearer the real one than the gap without."], "structure": {"origin_choice": 2, "cell": {"a": 4.624, "c": 7.598}, "sites": [["Na", "2c", 0.25, 0.25, 0.3586], ["Mg", "2a", 0.75, 0.25, 0], ["Sb", "2c", 0.25, 0.25, 0.7736]], "relaxed_in": "r²SCAN+rVV10", "starting_structure": "a measured one from the Crystallography Open Database"}, "values": {"sites": {"Sb": {"isomer_shift_mm_per_s": 1.17, "quadrupole_coupling_mm_per_s": -0.53, "Vzz_1e21_V_per_m2": 1.21, "asymmetry": 0, "Vzz_axis": "along c (towards a neighbouring Na)"}}}, "ground_state": {"method": "r²SCAN+rVV10", "program": "dft", "energy_above_hull_meV_per_atom": 0, "magnetic_order": "none"}, "notes_on_the_results": {"notes": ["By Löwdin's projections, Sb's valence shell holds 1.78 s and 4.87 p electrons, of which the p orbital along the axis of Vzz holds 1.63 electrons, and the two across it 1.62 each on average. These counts move charge from anions to cations, so they compare only between sites with like neighbours, and to about 0.03 electron. In our tests an imbalance of under 0.2 electron followed the gradient poorly. In a few test crystals an s electron was worth about −19 mm/s of shift, and a p electron +1."]}, "run_times": {"this_property": ["r²SCAN+rVV10 single point with electric field gradients (6 atoms, 256 k-points): 9 s on 4 vCPUs (AMD EPYC).", "r²SCAN+rVV10 single point (6 atoms, 256 k-points): 10 s on 4 vCPUs (AMD EPYC).", "Together these used 76 vCPU-seconds."]}}